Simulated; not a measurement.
{"formula": "Ta2C", "space_group": "P-3m1", "property": "dilute substitutional solute", "of": {"solute": "Co"}, "method": {"name": "r²SCAN supercell, relaxed in a fixed cell and corrected for its strain", "program": "dft", "known_error": "In pure non-magnetic metals, plain r²SCAN missed 22 measured heats of solution by 0.13 eV on average and up to 0.5, 32 changes of volume by 0.6 Å³ and up to 3.8, with transition metals' the worst, and 18 bindings with a vacancy by 0.07 eV and up to 0.2, and all three heats at saturation were 0.3 to 0.7 eV too high; no compound was checked."}, "notes": ["One atom of Co took the place of one of Ta or C in a supercell of 54 atoms that repeats every 9.3 Å, and the atoms were relaxed in the fixed cell. Each of two unlike sites was calculated.", "No site between the atoms was calculated. Each relaxation kept its starting symmetry, so a lower form with less would have been missed. Zero-point motion and the entropy of vibrations are left out.", "The values leave out spin–orbit coupling."], "caution": "The crystal's structure or ground state is in some doubt; see the notes after the results.", "values": {"replaces": "Ta", "heat_of_solution_from_its_element_eV": 2.21, "chemical_potential_of_the_replaced_atom_for_that_heat_from_its_element_eV": -0.64, "heat_of_solution_at_saturation_eV": 2.21, "change_of_volume_Å3_per_solute_atom": -4.4, "solute_moment_μB": 1.6}, "structure": {"cell": {"a": 3.11, "c": 4.943}, "sites": [["Ta", "2d", "1/3", "2/3", 0.2534], ["C", "1a", 0, 0, 0]], "relaxed_in": "r²SCAN", "starting_structure": "a measured one from the Crystallography Open Database"}, "ground_state": {"method": "r²SCAN", "program": "dft", "energy_above_hull_meV_per_atom": 0, "magnetic_order": "none"}, "notes_on_the_results": {"notes": ["Its heat of solution on Ta is 2.21 eV, counted from ferromagnetic fcc Co (space group Fm-3m, lower in r²SCAN than its usual form). That is for the growth of the host that favours the solute most, with a chemical potential, counted from the element at 0 K, of −0.64 eV for Ta, in equilibrium with solid Ta₄C₃ from our own calculations. It would be 3.84 eV on C, in the growth that favours each. So those differences aren't site preferences. In a growth in which the host is poorest in Ta, the Co prefers the site of Ta to that of C by 2.91 eV. In a growth in which the host is poorest in C, the Co prefers the site of Ta to that of C by 0.99 eV. None of the compounds of Co that were calculated would form first in that growth, so the heat at saturation is the same. The higher that is, the less dissolves. r²SCAN puts the magnetic metal Co too low in energy beside many of its compounds, so a heat that is counted from it may be some tenths of an eV too high, above all where the solute loses its moment.", "Relaxing moves the nearest atoms: 3 C by 0.01 Å outwards on average. By the cell's stress and the host's bulk modulus, each atom of Co would shrink the crystal by 4.4 Å³, or 32% of a mean atom's volume. For the fixed cell's strain, 0.02 eV has been taken off its energy there. The Co has a moment of 1.58 μB. A real solute's may fluctuate or be screened, which this calculation can't show, and its size and heat depend on it. The cell has a net moment of 1.75 μB, along the solute's.", "The remaining notes are on the crystal's structure and ground state.", "Learned potentials relaxed some other structures of this formula and put them higher, and DFT didn't calculate them, so one may still be lower."]}, "run_times": {"this_property": ["Choice of a supercell: 4 s on 16 vCPUs (Intel Xeon).", "r²SCAN single point, 3 runs (3 atoms, 4,374 k-points): 35 to 93 s each on 4 vCPUs, summing to 2.8 min.", "r²SCAN single point, 4 runs (54 atoms): from 36 s (3×3×3 k-mesh, spin-polarised) to 4.5 min (243 k-points, spin-polarised) on 16 vCPUs, summing to 7.2 min.", "r²SCAN relaxation in a fixed cell, 7 runs (54 atoms, 3×3×3 k-mesh): from 20 s (3 steps) to 72 s (spin-polarised, 5 steps) on 16 vCPUs (AMD EPYC), summing to 5.8 min.", "Together these used 3.7 vCPU-hours.", "Its runs, timed or not, include those on the perfect crystal, but not any shared ones behind its elements' energies and its competing phases."]}}